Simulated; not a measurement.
{"formula": "Nb2SiSe4", "space_group": "P2_1/c", "property": "one free layer's structure and bands, and the energy to peel it off the crystal", "method": {"name": "r²SCAN+rVV10, with HSE06 for the gap that is marked so", "program": "dft", "known_error": "In our tests its exfoliation energies lay within the wide scatter of measurements for three crystals and 35% under the one measurement for a fourth, the gaps of 11 monolayers were on average a fifth narrower than tunnelling spectra give on a substrate (which itself narrows them), and the ionisation energies of three dichalcogenides were within 0.15 eV of the usual values on a substrate, so that with the narrow gaps their affinities came out 0.4 to 0.6 eV too large, while wide-gap BN's ionisation energy was 1.5 eV too small. Those tests were all without HSE06."}, "notes": ["X lies along the layer's a, and Y along its b.", "The layer's values leave out spin–orbit coupling.", "The shortest contact between the crystal's layers is Se–Se.", "The layer was relaxed with about 14 Å of vacuum between its images, keeping its symmetry, and wasn't tested for distortions or unstable vibrations. Its cell is converged to about 0.3% by its stress, with any steps made between relaxations in fixed cells.", "The space group and the ground state are the bulk crystal's, as are the sizes of the errors in the later notes, though their warnings about the method hold for the layer too."], "caution": "Some of these results are doubtful; see the notes after them.", "structure": {"free_layer": {"layer_group_in_its_standard_setting": "pbam", "cell": {"a": 5.992, "b": 7.701, "gamma": 90.0}, "columns": ["element", "x", "y", "height_Å"], "atoms": [["Nb", 0.1025, 0.3375, 0.0], ["Nb", 0.3975, 0.8375, 0.0], ["Nb", 0.6025, 0.1625, 0.0], ["Nb", 0.8975, 0.6625, 0.0], ["Si", 0.0, 0.0, 0.0], ["Si", 0.5, 0.5, 0.0], ["Se", 0.2255, 0.6037, -1.702], ["Se", 0.2745, 0.1037, -1.702], ["Se", 0.7255, 0.8963, -1.702], ["Se", 0.7745, 0.3963, -1.702], ["Se", 0.2255, 0.6037, 1.702], ["Se", 0.2745, 0.1037, 1.702], ["Se", 0.7255, 0.8963, 1.702], ["Se", 0.7745, 0.3963, 1.702]], "relaxed_in": "r²SCAN+rVV10"}, "bulk_crystal": {"cell": {"a": 5.992, "b": 7.701, "c": 13.725, "beta": 107.92}, "sites": [["Nb", "4e", 0.1473, 0.0366, 0.2497], ["Nb", "4e", 0.3527, 0.7115, 0.2501], ["Si", "4e", 0.2501, 0.126, 0.7504], ["Se", "4e", 0.0674, 0.2304, 0.8805], ["Se", "4e", 0.116, 0.7289, 0.8803], ["Se", "4e", 0.3839, 0.5225, 0.6193], ["Se", "4e", 0.4325, 0.0222, 0.6199]], "relaxed_in": "r²SCAN+rVV10", "starting_structure": "a guess, made by putting other elements into another crystal's structure, and relaxing or resizing it with learned potentials"}}, "values": {"exfoliation_energy_meV_per_Å2": 20.2, "exfoliation_energy_meV_per_atom": 67, "layer_band_gap_eV": 0.5, "layer_gap_is_direct": null, "layer_least_direct_gap_eV": 0.6, "layer_least_direct_gap_at": "a point 0.2 of the way from Γ to Y", "layer_band_gap_hse06_eV": 0.79, "layer_ionisation_energy_eV": 4.96, "layer_electron_affinity_eV": 4.46, "layer_magnetic_order": "none", "layer_thickness_between_outermost_nuclei_Å": 3.4, "layer_strain_when_freed_percent": 0.0, "layer_spacing_in_the_crystal_Å": 6.53, "shortest_contact_between_layers_Å": 3.64}, "ground_state": {"method": "r²SCAN+rVV10", "program": "dft", "energy_above_hull_meV_per_atom": 0, "magnetic_order": "none"}, "notes_on_the_results": {"notes": ["The layer's gap comes out indirect, with its valence top at a point 0.2 of the way from Γ to X and its conduction bottom at a point 0.5 of the way from Γ to Y, but by under 0.1 eV, too little for the method to settle.", "In HSE06, by the DFT code, at the same positions and without spin–orbit coupling, the layer's gap is 0.79 eV, direct or nearly so. The crystal's gap in HSE06 is 0.47 eV.", "The remaining notes are on the crystal's structure and ground state.", "In r²SCAN+rVV10, a gap as narrow as this crystal's is often half the real one, or less."]}, "run_times": {"this_property": ["r²SCAN+rVV10 single point, 8 runs (28 atoms, 72 k-points): 25 to 53 s each on 16 vCPUs (Intel Xeon), summing to 5.2 min.", "r²SCAN+rVV10 single point, 2 runs (14 atoms, 24 k-points, cell with vacuum): 20 to 52 s each on 4 vCPUs (Intel Xeon).", "r²SCAN+rVV10 relaxation in a fixed cell, 3 runs (14 atoms, 24 k-points, cell with vacuum): from 11 s (5 steps) to 25 s (4 steps) on 16 vCPUs (Intel Xeon), summing to 52 s.", "r²SCAN+rVV10 single point with band energies, 3 runs (14 atoms, 24 k-points, cell with vacuum): from 22 s (bands at 54 k-points) to 42 s (bands at 71 k-points) on 16 vCPUs (Intel Xeon), summing to 95 s.", "HSE06 single point with band energies, 3 runs: from 17 s (14 atoms, 12 k-points, bands at 3 k-points, cell with vacuum) to 71 s (28 atoms, 30 k-points, bands at 5 k-points) on 32 vCPUs (AMD EPYC), summing to 2.2 min.", "HSE06 single point, 2 runs: 18 s (14 atoms, 12 k-points, cell with vacuum) and 39 s (28 atoms, 30 k-points) on 32 vCPUs.", "Together these used 3.8 vCPU-hours."]}}